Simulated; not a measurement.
{"formula": "Zr2Fe", "space_group": "I4/mcm", "property": "magnetic moments under pressure", "method": {"name": "r²SCAN, from cells of slightly less and more volume with the shape and atoms relaxed, at 0 K", "program": "dft", "known_error": "In our tests of r²SCAN on three strongly magnetic metals, the net moment's fall with pressure was within 12% of the measured one in two of them, but three times too small in YFe₂, and in 29 crystals whose d ln m/d ln V was 1 or more, another meta-GGA found no magnetic order in half, and typically differed by a factor of two in the rest."}, "notes": ["The remaining notes are on the crystal's structure and ground state.", "r²SCAN puts the magnetic metals Cr, Fe and Co too low in energy beside many of their compounds, so one that has been made can seem unstable, most of all where that element is among its competing phases.", "r²SCAN can give a metal moments that are too large, or that the real one lacks, and can choose the wrong order."], "caution": "The crystal's structure or ground state is in some doubt; see the notes after the results.", "structure": {"cell": {"a": 6.626, "c": 5.197}, "sites": [["Zr", "8h", 0.1642, 0.6642, 0], ["Fe", "4a", 0, 0, 0.25]], "relaxed_in": "r²SCAN", "starting_structure": "a measured one from the Crystallography Open Database"}, "values": {"log_moment_slope_with_log_volume": 2.16, "hydrostatic_bulk_modulus_GPa": 101}, "ground_state": {"method": "r²SCAN", "program": "dft", "energy_above_hull_meV_per_atom": 112, "magnetic_order": "ferromagnetic"}, "notes_on_the_results": {"notes": ["With 2% less and more volume (steps of 0.02 in ln V), and the shape and atoms relaxed, in the same magnetic order, the pressure changes by +2.11 and −1.92 GPa, which is a bulk modulus of 101 GPa. Each 1% of volume changes a by 0.32% and c by 0.35%.", "The integral of the spin density's size, which is 1.05 μB per atom, changes by −4.17% when squeezed and by +4.49% when stretched, so d ln m/d ln V is 2.16. The net moment changes by −0.009 and +0.009 μB per formula unit.", "The remaining notes are on the crystal's structure and ground state.", "Its cell's c ends 7% shorter than in the measured structure from which it began, which is beyond the usual error."]}, "run_times": {"this_property": ["r²SCAN relaxation in a fixed cell, 7 runs (6 atoms, 768 k-points, spin-polarised): from 10 s (1 step) to 19 s (3 steps) on 16 vCPUs (AMD EPYC), summing to 92 s."]}}